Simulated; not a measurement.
{"formula": "BaPd4In2Sn", "space_group": "R-3m", "property": "orbital make-up of the electronic states", "method": {"name": "r²SCAN, with Löwdin's projections of the states", "program": "our DFT code", "known_error": "In our tests on 61 crystals, our DFT code and VASP agreed within 0.05 eV on a centre and 1 point on a share nine times in ten, but another choice of orbitals often changes a share by 10 to 60% of itself, and typically moves a centre by 0.1 eV, or by 0.3 for an early metal's d and 0.7 for a metal's p."}, "notes": ["Our DFT code projects the states on free atoms' orbitals, made orthogonal by Löwdin's method, and our own script averages over energy, so counts and shares are approximate.", "A shell's centre is the mean energy of the middle 80% of its filled states, over all its element's atoms, and its marks are the means around their 10% and 90% points. Its count includes its share of the bonds, so a formally empty shell has one too.", "Energies are from the Fermi level, and states are counted down to −12 eV, or −17 for Ba 5p, In 5s, In 5p, Sn 5s and Sn 5p. A shell may have gaps between its marks, so its centre is a mean and needn't be a level. Weight in a distant band can pull a mark far out, and the centre too.", "Densities of states are of both spins, and are converged to about 5%, except beside narrow peaks and in dips. Those at the Fermi level are averaged over about 0.1 eV, so beside a steep edge they take in its tail.", "The rest of the states lies in shells that aren't named, such as most elements' outer s, or in no orbital, as between the atoms. Most metals' empty p shells aren't projected on, so their neighbours' counts and shares take in part of that weight.", "The empty d shell of Ba is projected on for the shares, and not for the counts.", "The d shell of Ba is wide enough to take in part of the neighbours' states, so its weight at the Fermi level can be too high.", "These states are calculated without spin–orbit coupling, which would split Ba 5p, In 5p and Sn 5p."], "structure": {"cell": {"a": 4.579, "c": 29.153}, "sites": [["Ba", "3a", 0, 0, 0], ["Pd", "6c", 0, 0, 0.1387], ["Pd", "6c", 0, 0, 0.4095], ["In", "6c", 0, 0, 0.2404], ["Sn", "3b", 0, 0, 0.5]], "relaxed_in": "r²SCAN", "starting_structure": "a calculated one from the Alexandria database"}, "values": {"filled_shells": {"Ba 5p": {"electrons_per_atom": 6.0, "centre_eV": -13.7, "lower_mark_eV": -13.9, "upper_mark_eV": -13.6}, "Pd 4d": {"electrons_per_atom": 9.4, "centre_eV": -3.1, "lower_mark_eV": -4.5, "upper_mark_eV": -1.9}, "In 5s": {"electrons_per_atom": 1.3, "centre_eV": -5.71, "lower_mark_eV": -7.5, "upper_mark_eV": -1.4}, "In 5p": {"electrons_per_atom": 2.1, "centre_eV": -2.8, "lower_mark_eV": -6.8, "upper_mark_eV": -0.4}, "Sn 5s": {"electrons_per_atom": 1.3, "centre_eV": -8.15, "lower_mark_eV": -10.0, "upper_mark_eV": -1.6}, "Sn 5p": {"electrons_per_atom": 2.5, "centre_eV": -4.22, "lower_mark_eV": -6.9, "upper_mark_eV": -0.7}}, "states_at_the_fermi_level_per_eV_per_atom": 0.5, "mean_states_per_eV_per_atom_in_ranges_from_the_fermi_level": {"−1.5 to 0 eV": 0.43, "−0.3 to 0 eV": 0.45, "0 to 0.3 eV": 0.46, "0 to 1.5 eV": 0.41}, "shares_at_the_fermi_level_percent": {"In 5p": 26, "Pd 4d": 25, "Ba 5d": 17, "Sn 5p": 11, "In 5s": 5, "Sn 5s": 3, "the rest": 14}, "states_at_the_fermi_level_per_eV_per_atom_of_its_element": {"Ba 5d": 0.67, "Pd 4d": 0.25, "In 5s": 0.098, "In 5p": 0.53, "Sn 5s": 0.12, "Sn 5p": 0.43}}, "ground_state": {"method": "r²SCAN", "program": "our DFT code", "energy_above_hull_meV_per_atom": 117, "magnetic_order": "none"}, "notes_on_the_results": {"notes": ["Within 1.5 eV of the Fermi level the density of states, per eV and atom and averaged over about 0.1 eV, is highest (0.58) at −0.80 eV. Within 1.5 eV of the Fermi level it is lowest (0.30) at −1.40 eV."]}, "run_times": {"this_property": ["Our DFT code, r²SCAN single point with density of states, 2 runs (8 atoms, 9×9×9 k-mesh, 17×17×17 k-mesh for the density of states): 28 to 29 s each on 16 vCPUs (AMD EPYC).", "Of these, the runs added for the analysis of the shells (methods run: r²SCAN) used 7.5 vCPU-minutes.", "Of these, the runs added for the analysis of the Fermi level (methods run: r²SCAN) used 7.7 vCPU-minutes.", "A calculation may also rest on runs that weren't added for it."]}}